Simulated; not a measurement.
{"formula": "V2MnRu", "space_group": "P4/mmm", "property": "relaxed structure and formation energy", "method": {"name": "r²SCAN", "program": "dft", "known_error": "On magnetic metals in our tests, it missed measured formation enthalpies by 0.08 eV per atom and volumes by 2% on average. Its competing phases and elements may have used any of our builds. Put on one zero, their energies agreed within 0.13 meV per atom in nine of ten, but about one magnetic run in fifty ended in another state."}, "notes": ["A learned potential took the relaxation's first steps, and DFT finished it. No distortion of lower symmetry was looked for, except any that an order of spins or orbitals brings, so the crystal may be unstable against one.", "The hull is built from a list of measured and predicted phases of these elements, in the same method. Most of those were relaxed by a learned potential and then loosely by DFT, which in a few left the potential's cell as it was.", "In our tests the cohesive energies of 22 transition metals missed by 0.4 eV per atom on average, and a compound carries its elements' errors in proportion.", "The states at the Fermi level are averaged over about 0.1 eV.", "The formation energy is relative to bcc V, antiferromagnetic δ-Mn (lower in r²SCAN than its usual form) and hcp Ru.", "r²SCAN can give a metal moments that are too large, or that the real one lacks, and can choose the wrong order."], "caution": "Some of these results are doubtful; see the notes after them.", "values": {"formation_energy_eV_per_atom": -0.267, "energy_above_hull_meV_per_atom": 34, "cohesive_energy_eV_per_atom": 4.98, "band_gap_eV": 0.0, "states_at_fermi_level_per_eV_per_atom": 0.8, "unenhanced_sommerfeld_coefficient_mJ_per_K2_per_mol_of_atoms": 1.9, "density_g_per_cm3": 8.03, "volume_Å3_per_atom": 13.33, "magnetic_order": "ferrimagnetic", "kind_of_order_is_decided_in_this_method": true, "net_moment_μB_per_formula_unit": 0.23, "dimensions_of_bonding": 3, "is_polar": false, "nearest_neighbours_Å": {"V–Mn": 2.57, "V–Ru": 2.6}, "neighbours": {"V": "4 Mn at 2.57 Å, 4 Ru at 2.60 Å and 6 V (1 at 2.94, 4 at 2.98 and 1 at 3.04 Å)", "Mn": "8 V at 2.57 Å, 4 Mn at 2.98 Å and 2 Ru at 2.99 Å", "Ru": "8 V at 2.60 Å, 4 Ru at 2.98 Å and 2 Mn at 2.99 Å"}, "lowest_mixture_of_other_formulas": [{"formula": "VMn", "space_group": "Pm-3m", "share_of_atoms": 0.4, "formation_energy_eV_per_atom": -0.224, "structure_is_from": "the Materials Project"}, {"formula": "V2Ru", "space_group": "I4/mmm", "share_of_atoms": 0.3, "formation_energy_eV_per_atom": -0.374, "structure_is_from": "OQMD"}, {"formula": "V2MnRu3", "space_group": "P4/mmm", "share_of_atoms": 0.3, "formation_energy_eV_per_atom": -0.332, "structure_is_from": "OQMD"}], "energy_above_that_mixture_meV_per_atom": 34}, "structure": {"cell": {"a": 2.985, "c": 5.984}, "sites": [["V", "2g", 0, 0, 0.2459], ["Mn", "1c", 0.5, 0.5, 0], ["Ru", "1d", 0.5, 0.5, 0.5]], "relaxed_in": "r²SCAN", "before_relaxation": {"source": "a calculated one from the Open Quantum Materials Database", "space_group": "P4/mmm", "cell": {"a": 2.915, "c": 5.9}, "sites": [["V", "2g", 0, 0, 0.2331], ["Mn", "1c", 0.5, 0.5, 0], ["Ru", "1d", 0.5, 0.5, 0.5]]}}, "notes_on_the_results": {"notes": ["Learned potentials relaxed some other structures of this formula and put them higher, and DFT didn't calculate them, so one may still be lower. The nearest is in space group Fm-3m, and is estimated to lie about 35 meV per atom higher.", "The relaxed crystal is itself among the listed phases, one from OQMD."]}, "run_times": {"relaxation_and_ground_state": ["The learned potential PET-OMat, first guess at the structure, which DFT may not use (4 atoms): 8 s on 4 vCPUs (AMD EPYC).", "r²SCAN single point (4 atoms, 192 k-points, spin-polarised): 12 s on 4 vCPUs (AMD EPYC).", "r²SCAN relaxation, 2 runs (4 atoms, 810 k-points): 9 s (6 steps) and 22 s (spin-polarised, 8 steps) on 4 vCPUs (AMD EPYC).", "r²SCAN relaxation, 3 runs: from 9 s (4 atoms, 4,096 k-points, 5 steps) to 23 s (4 atoms, 3,872 k-points, spin-polarised, 5 steps) on 16 vCPUs (AMD EPYC), summing to 50 s.", "r²SCAN single point, 16 runs: from 6 s (4 atoms, 576 k-points, light settings) to 40 s (8 atoms, 288 k-points, spin-polarised, light settings) on 4 vCPUs (AMD EPYC), summing to 4.9 min.", "r²SCAN single point with band energies (4 atoms, 3,872 k-points, bands at 364 k-points, spin-polarised): 12 s on 16 vCPUs (Intel Xeon).", "Together these used 40 vCPU-minutes."]}}